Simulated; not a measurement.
{"formula": "BaRh2Bi2", "space_group": "P2_1/m", "property": "electric field gradients and quadrupole couplings", "method": {"name": "r²SCAN+rVV10", "program": "dft", "known_error": "In our tests on 74 crystals, 83 quadrupole couplings of various elements lay typically 10% from the measured ones, and within 25% four times in five, though small ones can be far off."}, "notes": ["The gradients are for atoms at rest. Vzz is the tensor's principal value of largest size. A coupling is the size of eQVzz/h, for the isotope's tabulated quadrupole moment Q (Stone, IAEA, INDC(NDS)-0833, 2021, and for Bi arXiv:2503.19488). A site's number counts its element's sites in the structure's order. The gradients are calculated with harder PAW data than usual, which can change the gradients at elements other than Bi by about a tenth.", "Spin–orbit coupling is left out, which can move the gradients at and beside Bi. In our tests it moved some heavy elements' by next to nothing, and Bi's in Bi₂Se₃ by over half."], "caution": "Some of these results are doubtful; see the notes after them.", "values": {"sites": {"Ba": {"Vzz_1e21_V_per_m2": -2.26, "asymmetry": 0.68, "isotope": "137Ba", "quadrupole_coupling_size_MHz": 12.9, "highest_NQR_line_MHz": 6.92}, "Rh1": {"Vzz_1e21_V_per_m2": -2.32, "asymmetry": 0.52}, "Rh2": {"Vzz_1e21_V_per_m2": 4.68, "asymmetry": 0.41}, "Bi1": {"Vzz_1e21_V_per_m2": 20.2, "asymmetry": 0.26, "Vzz_axis": "towards a neighbouring Rh", "isotope": "209Bi", "quadrupole_coupling_size_MHz": 206, "highest_NQR_line_MHz": 34.2}, "Bi2": {"Vzz_1e21_V_per_m2": -39.4, "asymmetry": 0.08, "Vzz_axis": "along c", "isotope": "209Bi", "quadrupole_coupling_size_MHz": 402, "highest_NQR_line_MHz": 67.0}}}, "structure": {"cell": {"a": 4.892, "b": 4.807, "c": 10.51, "beta": 91.98}, "sites": [["Ba", "2e", 0.2371, 0.25, 0.2447], ["Rh", "2e", 0.2621, 0.25, 0.6244], ["Rh", "2e", 0.8129, 0.25, 0.0056], ["Bi", "2e", 0.2916, 0.25, 0.8842], ["Bi", "2e", 0.7528, 0.25, 0.5016]], "relaxed_in": "r²SCAN+rVV10", "starting_structure": "a calculated one from the Alexandria database"}, "ground_state": {"method": "r²SCAN+rVV10", "program": "dft", "energy_above_hull_meV_per_atom": 16, "magnetic_order": "none"}, "notes_on_the_results": {"notes": ["By Löwdin's projections, Bi1's p orbital along the axis of Vzz holds 1.05 electrons, and the two across it 1.11 each on average; Bi2's p orbital along the axis of Vzz holds 1.20 electrons, and the two across it 1.00 each on average. These counts move charge from anions to cations, so they compare only between sites with like neighbours, and to about 0.03 electron. In our tests an imbalance of under 0.2 electron followed the gradient poorly.", "At Ba, Rh1 and Rh2, a coarser mesh of k-points may change the gradient by up to a quarter, or by 0.04 × 10²¹ V/m² where it is small.", "The remaining notes are on the crystal's structure and ground state.", "Learned potentials relaxed some other structures of this formula and put them higher, and DFT didn't calculate them, so one may still be lower."]}, "run_times": {"this_property": ["r²SCAN+rVV10 single point with electric field gradients, 2 runs (10 atoms, 800 eV cutoff): 74 s (756 k-points) and 2.5 min (1,620 k-points) on 16 vCPUs (AMD EPYC).", "r²SCAN+rVV10 single point (10 atoms, 360 k-points): 20 s on 16 vCPUs (AMD EPYC).", "Together these used 64 vCPU-minutes."]}}